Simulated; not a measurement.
{"film": "amorphous In–Zn oxide (In:Zn = 2:1)", "defect": "an oxygen vacancy", "method": "Plane-wave PAW DFT in VASP 6.6.1, with the potentials In_d, Ga_d_GW, Zn, O and H, at 450 eV, in a periodic amorphous cell of about 72 metal atoms, made self-consistent at the one k-point (¼, ¼, ¼). Each run begins with a rough one in PBEsol, which in a charged cell gives a BRMIX warning, as it starts from neutral atoms. Every run is a single point at a structure that r²SCAN relaxed in our DFT code, in a cell that a learned potential had quenched. A defect's structure is a minimum from a search about one site. It needn't be the lowest there, nor its charge the stable one. The cell has one defect for about 100 O, and a uniform background cancels any charge. Its O are matched to the perfect film's by the least movement, which also names any vacant site, and a distance from the defect is from the nearest of that site and its H. r²SCAN and LAK are meta-GGAs, and HSE06 is a screened hybrid. A shift is a core electron's binding energy, as XPS sees it, less its element's mean in the perfect cell. An initial-state shift has no hole, and is that of the depth of r²SCAN's 1s level, for the metals too. A shift with the hole comes from the cost in total energy of taking an electron from one atom's O 1s, In 3d, Ga 2p or Zn 2p shell and out of the cell, while the valence electrons relax, without spin, and the atoms and the other core electrons are held. That cost less the 1s level's depth is set against its mean over eight O, or two atoms of that metal, drawn at random from the perfect cell, and the difference is added to the initial-state shift. A defect's cell is aligned with the perfect one on the levels of the half of the atoms that lie furthest from the defect. The atoms described are any hydroxyl's O, the nearest metal to any H on metal and, where electrons are trapped, the nearby metal or pair of metals whose spheres gain most s electrons in r²SCAN. Beside an H, those must also match the metals that hold the electrons in our DFT code. If that leaves no O or no metal, the most changed one is added, which is that within 4 Å whose 1s level the defect moves most, up or down. In, Ga and Zn count as bonded to O within 2.65, 2.35 and 2.5 Å, and to H within 2.45, 2.2 and 2.25, and H to O within 1.3.", "film's_making": "The film is modelled by 8 cubic, periodic and stoichiometric cells of 168 atoms, with no surface and no hydrogen of their own. A learned potential cooled each from a melt, at 30 K/ps from 1,900 to 700 K, at no pressure. Most compositions were cooled more slowly, but those like this one then tend to crystallise. r²SCAN relaxed the cells to zero pressure, though a cube keeps a shear stress of about 1 GPa, and aged them: it put a vacancy (neutral, and +2) or a proton at each O, or a hydride beside each metal atom, relaxed, undid that and relaxed again, and kept any form that was over 0.04 eV lower with no O–O or metal–metal bond. A wider search can still find lower ones. A sputtered or ALD film isn't made so, and its structure may differ.", "known_errors": "An initial-state shift can have the wrong sign beside a defect: in our first 450 or so defects, r²SCAN's hole added 0.4 to 1.0 eV at a hydroxyl, and took 0.3 to 1.0 eV from a metal with trapped electrons, 0.2 ± 0.1 from a hydride's metal and 0.1 ± 0.2 from an O beside a vacancy. Beside a charged defect that was alone, with no free carriers, the shifts would be roughly 0.2 eV higher for each positive charge and lower for each negative one, which can be 100% of them, and that isn't added. The few drawn atoms leave the zero of the shifts with a hole unsure by about 0.04 eV, or 8% of a shift of 0.5 eV. In five defects' cells, a cutoff of 600 eV or four k-points moved r²SCAN's shifts by at most 0.01 eV, or 2% of their mean size. Between gases, such shifts were within about 5% of those of PySCF with all electrons, though each metal had only two or three gases. No larger cell was tried, and no second code has repeated a film.", "lab_check": "Against hydroxyls' measured O 1s shifts in eight crystalline hydroxides and oxyhydroxides, r²SCAN's were 14% (0.16 eV) off on average, mostly too small, which passes our bar of 25%. LAK's and HSE06's were 12% off. In amorphous InGaZnO₄, ZnGa₂O₄ and ZnAl₂O₄, seven separations of O 1s from a metal's line, less the same in that metal's own oxide, were 92% (0.23 eV) off in r²SCAN, which misses that bar, though the sources themselves scatter by 0.1 to 0.3 eV. The shifts of metal–metal bonds in GaSe and InSe had the right sign and were 33% too small, but are too few for a test. No shift at a vacancy or a hydride was checked.", "series": "XPS shifts: oxygen vacancies in amorphous In–Zn oxide (In:Zn = 2:1)", "cell": {"name": "cell 2, site 93", "atoms_with_no_defect": "In48 Zn24 O96", "side_Å": 13.0, "film's_density_g/cm³": 6.48}, "charge": "+2", "metals_about_the_vacant_site_in_the_perfect_film": "In4", "atoms_within_4_Å_of_the_defect_or_described_below,_by_their_numbers_in_this_cell,_xyz_in_Å": "the vacant site: 0.00 0.00 0.00; O 153: -0.23 1.54 0.56; O 130: -0.27 -1.66 0.86; In 45: 0.43 -1.66 -1.07; In 2: -1.48 -0.15 1.44; In 0: -0.50 1.70 -1.52; O 145: 1.05 0.31 -2.11; In 47: 1.78 1.38 1.25; O 129: -2.07 0.43 -1.98; O 90: 2.44 -1.70 -0.77; O 164: 2.46 -0.62 1.87; O 135: -0.30 0.15 3.23; O 158: -0.80 -1.84 -2.75; In 26: 0.87 -1.88 2.71; O 154: -3.00 1.26 1.31; O 138: 3.18 1.51 -0.22; O 86: -3.48 -1.14 -0.55; Zn 60: 0.22 -0.33 -3.77; In 39: 3.39 0.11 -1.72; O 115: -2.43 2.83 -0.79; In 13: -1.85 3.19 1.26; In 12: -3.73 1.01 -0.76", "about_this_form": ["A wider search in r²SCAN has since found a lower form at this site and charge."], "atoms": [{"line": "O 1s of atom 145", "is": "the most changed O within 4 Å", "neighbours_(and_how_many_O_each_metal_has)": "Zn at 1.96 Å (4 O), In at 2.16 Å (5 O), In at 2.31 Å (5 O), In at 2.38 Å (6 O)", "from_the_defect_Å": 2.37, "in_the_perfect_film": "Zn at 1.90 Å (4 O), In at 2.10 Å (5 O), In at 2.15 Å (6 O)", "moved_from_there_Å": 0.76, "initial-state_shift_in_r²SCAN_eV": 0.19, "of_which_the_change_from_the_perfect_film_eV": 0.66, "shift_with_the_hole_eV": {"r²SCAN": 0.04, "LAK": 0.05, "HSE06": 0.04}}, {"line": "In 3d of atom 0", "is": "the most changed metal within 4 Å", "neighbours": "O at 2.07, 2.07, 2.11, 2.16 and 2.36 Å; nearest metal Zn at 3.11 Å", "from_the_defect_Å": 2.34, "in_the_perfect_film": "O at 2.10, 2.12, 2.12, 2.14 and 2.18 Å; nearest metal Zn at 2.94 Å", "moved_from_there_Å": 0.35, "initial-state_shift_in_r²SCAN_eV": 0.25, "of_which_the_change_from_the_perfect_film_eV": 0.49, "shift_with_the_hole_eV": {"r²SCAN": 0.15, "LAK": 0.15, "HSE06": 0.21}}], "other_atoms_within_4_Å": {"columns": "the atom (and its neighbours), its distance from the defect in Å, its initial-state shift in r²SCAN, and the change in that from the perfect film, in eV", "rows": ["O 153 (In4) 1.65 0.74 0.49", "O 130 (In3) 1.89 0.25 0.45", "In 45 (5 O) 2.02 -0.10 0.16", "In 2 (5 O, was 6 O) 2.07 0.34 0.29", "In 47 (5 O) 2.58 -0.03 0.01", "O 129 (In4) 2.90 -0.50 -0.02", "O 90 (In4) 3.07 -0.69 -0.02", "O 164 (In4) 3.16 -0.03 -0.03", "O 135 (In4) 3.25 0.15 0.08", "O 158 (In3Zn) 3.40 -0.05 -0.14", "In 26 (6 O) 3.41 0.05 0.04", "O 154 (In4) 3.50 0.65 0.19", "O 138 (In2Zn) 3.52 -0.53 0.18", "O 86 (In3, was In4) 3.70 0.20 -0.46", "Zn 60 (4 O) 3.79 -0.02 0.19", "In 39 (6 O) 3.80 -0.17 0.23", "O 115 (In4, was In3) 3.81 -0.10 0.36", "In 13 (6 O, was 5 O) 3.90 0.22 0.10", "In 12 (6 O) 3.94 0.04 0.00"]}, "initial-state_shifts_in_r²SCAN_of_the_cell's_95_O": {"mean_change_from_the_perfect_film_of_the_12_within_4_Å_eV": 0.14, "greatest_eV": {"here": 0.83, "at_the_same_sites_in_the_perfect_film": 0.72}, "number_over_+0.8_eV": {"here": 1, "at_the_same_sites_in_the_perfect_film": 0}}, "rough_addition_to_the_shifts_beside_the_defect_if_it_were_alone,_with_no_background_or_free_carriers,_as_a_point_charge_in_the_film's_calculated_static_permittivity_eV": 0.36, "mean_seconds_for_one_hole_on_16_vCPUs,_with_the_last_two_starting_from_r²SCAN's_orbitals": {"the start in PBEsol": 166, "r²SCAN": 314, "LAK": 371, "HSE06": 2622}, "run_times": ["r²SCAN ground state, with core levels and field gradients, in VASP, 2 runs (167 to 168 atoms): 436 to 731 s each on 16 vCPUs (AMD EPYC).", "single points with a core hole in r²SCAN, then LAK, then HSE06, in VASP, 2 runs (167 atoms): 2,276 to 4,676 s each on 16 vCPUs (AMD EPYC).", "LAK ground state, with core levels and field gradients, in VASP (167 atoms): 1,133 s on 16 vCPUs (AMD EPYC).", "HSE06 ground state, with core levels and field gradients, in VASP (167 atoms): 2,111 s on 16 vCPUs (AMD EPYC)."]}